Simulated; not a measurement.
{"formula": "MoNi4Ru", "space_group": "Cmcm", "property": "relaxed structure and formation energy", "method": {"name": "r²SCAN", "program": "dft", "known_error": "On magnetic metals in our tests, it missed measured formation enthalpies by 0.08 eV per atom and volumes by 2% on average. Its competing phases and elements may have used any of our builds. Put on one zero, their energies agreed within 0.13 meV per atom in nine of ten, but about one magnetic run in fifty ended in another state."}, "notes": ["A learned potential took the relaxation's first steps, and DFT finished it. No distortion of lower symmetry was looked for, except any that an order of spins or orbitals brings, so the crystal may be unstable against one.", "The hull is built from a list of measured and predicted phases of these elements, in the same method. Most of those were relaxed by a learned potential and then loosely by DFT, which in a few left the potential's cell as it was.", "In our tests the cohesive energies of 22 transition metals missed by 0.4 eV per atom on average, and a compound carries its elements' errors in proportion.", "The states at the Fermi level are averaged over about 0.1 eV.", "A label such as Ni1 counts that element's sites, in the structure's order.", "The formation energy is relative to bcc Mo, ferromagnetic fcc Ni and hcp Ru.", "Our list of phases has no other structure of this formula, so none was compared."], "caution": "Some of these results are doubtful; see the notes after them.", "values": {"formation_energy_eV_per_atom": 0.004, "energy_above_hull_meV_per_atom": 42, "cohesive_energy_eV_per_atom": 5.09, "band_gap_eV": 0.0, "states_at_fermi_level_per_eV_per_atom": 0.7, "unenhanced_sommerfeld_coefficient_mJ_per_K2_per_mol_of_atoms": 1.64, "density_g_per_cm3": 10.22, "volume_Å3_per_atom": 11.69, "magnetic_order": "ferromagnetic", "kind_of_order_is_decided_in_this_method": false, "net_moment_μB_per_formula_unit": 0.51, "dimensions_of_bonding": 3, "is_polar": false, "nearest_neighbours_Å": {"Ni–Ni": 2.33, "Mo–Ru": 2.49}, "neighbours": {"Mo": "2 Ru at 2.49 Å and 12 Ni (6 at 2.64 and 6 at 2.65 Å)", "Ni1": "5 Ni (3 at 2.33, 1 at 2.45 and 1 at 2.53 Å), 3 Ru at 2.63 Å and 3 Mo (1 at 2.64 and 2 at 2.65 Å)", "Ni2": "5 Ni (3 at 2.33, 1 at 2.48 and 1 at 2.50 Å), 3 Ru (2 at 2.63 and 1 at 2.65 Å) and 3 Mo (2 at 2.64 and 1 at 2.65 Å)", "Ru": "2 Mo at 2.49 Å and 12 Ni (10 at 2.63 and 2 at 2.65 Å)"}, "lowest_mixture_of_other_formulas": [{"formula": "MoNi3", "space_group": "Pmmn", "share_of_atoms": 0.571, "formation_energy_eV_per_atom": -0.054, "structure_is_from": "the Materials Project"}, {"formula": "Ni", "share_of_atoms": 0.238}, {"formula": "MoRu7", "space_group": "P-3m1", "share_of_atoms": 0.191, "formation_energy_eV_per_atom": -0.035, "structure_is_from": "our own calculations"}], "energy_above_that_mixture_meV_per_atom": 42}, "structure": {"cell": {"a": 4.975, "b": 13.995, "c": 4.031}, "sites": [["Mo", "4c", 0, 0.1244, 0.25], ["Ni", "8g", 0.246, 0.4584, 0.25], ["Ni", "8g", 0.2489, 0.292, 0.25], ["Ru", "4c", 0, 0.6251, 0.25]], "relaxed_in": "r²SCAN", "before_relaxation": {"source": "a calculated one from the Alexandria database", "space_group": "Cmcm", "cell": {"a": 5.047, "b": 14.137, "c": 4.07}, "sites": [["Mo", "4c", 0, 0.1245, 0.25], ["Ni", "8g", 0.2466, 0.4584, 0.25], ["Ni", "8g", 0.2491, 0.2919, 0.25], ["Ru", "4c", 0, 0.6251, 0.25]]}}, "notes_on_the_results": {"notes": ["The magnetic order is undecided, since the lowest states are too close to rank with confidence. DFT often gives a metal weak moments that the real one lacks, so this one's may not be real."]}, "run_times": {"relaxation_and_ground_state": ["The learned potential PET-OMat, first guess at the structure, which DFT may not use (12 atoms): 8 s on 4 vCPUs (AMD EPYC).", "r²SCAN single point, 8 runs (12 atoms): from 10 s (80 k-points, spin-polarised) to 1.7 min (224 k-points, spin-polarised, light settings) on 4 vCPUs, summing to 6.1 min.", "r²SCAN single point, 4 runs: from 9 s (12 atoms, 660 k-points) to 26 s (12 atoms, 224 k-points, spin-polarised, light settings) on 16 vCPUs, summing to 79 s.", "r²SCAN relaxation, 2 runs (12 atoms): 14 s (280 k-points, spin-polarised, 5 steps) and 23 s (660 k-points, 4 steps) on 16 vCPUs.", "r²SCAN single point with band energies (12 atoms, 660 k-points, bands at 286 k-points, spin-polarised): 52 s on 16 vCPUs (AMD EPYC).", "Together these used 70 vCPU-minutes."]}}